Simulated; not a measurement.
{"property": "how strain changes a point defect's energies", "host": "bcc Mo", "formula": "Mo", "defect": "Cr on a site of Mo", "symbol": "Cr_Mo", "method": "Plane-wave PAW DFT, in a supercell of 128 sites with 6×6×6 k-points, Methfessel–Paxton smearing of 0.2 eV and the defect's own symmetry, at 0 K and without vibrations, dispersion or spin–orbit coupling. It started on that site and was rattled and relaxed, and no other site was searched. PBEsol relaxed the atoms to 0.005 eV/Å without strain, and to 0.01 at each strain of the series. r²SCAN and RPBE each moved the atoms again, without strain. Each method has its own lattice and elastic constants, and its cutoff's middle is 390 eV in PBEsol, 570 eV in r²SCAN and 390 eV in RPBE. Each relaxed cell was searched for lower electronic states of that symmetry. A strained one starts from the unstrained structure and magnetic order, so another form may come lower under strain. Dipoles come from the stress less the perfect supercell's, averaged over the defect's own symmetry.", "known_error": "On about 4×4×4 k-points the main method (PBEsol, or RPBE in Fe, Co and Ni) missed 63 measured volumes of solutes and vacancies in elemental metals by just over 25% of their mean size on average, with every clear sign right, which narrowly fails a mark that was set beforehand. It was worst in iron and for both vacancies that were checked, whose contractions came out about twice the measured ones. No compound was checked. The series' departures from straight lines depend on the k-mesh, and are unsure.", "definitions": "Strain and stress are positive in tension. The conventional cell's a lies along x and its b in the plane of x and y, and tensors are listed as xx, yy, zz, yz, xz and xy. The elastic dipole is minus the formation energy's slope in the strain, with the atoms' chemical potentials fixed. The relaxation volume is that energy's slope in the pressure, where 1 Å³ is 6.24 meV/GPa. It's the crystal's change of volume at a fixed number of sites. An atom's listed neighbours are only its nearest, and may leave out bonds that are over about a tenth longer. Under biaxial strain the crystal is a film on the named plane with a free face, and under uniaxial stress a bar along the named direction with free sides, both by linear elasticity.", "notes": [], "host_crystal": {"space_group": "Im-3m", "a_b_c_Å": {"PBEsol": [3.13, 3.13, 3.13], "r²SCAN": [3.151, 3.151, 3.151], "RPBE": [3.175, 3.175, 3.175]}, "volume_per_atom_Å3": {"PBEsol": 15.33, "r²SCAN": 15.64, "RPBE": 16.0}, "bulk_modulus_GPa": {"PBEsol": 280, "r²SCAN": 272, "RPBE": 249}, "elastic_constants_in_PBEsol_GPa": {"C11": 498, "C12": 171, "C44": 106}}, "structure_in_PBEsol": {"point_group_within_0.04_Å": "m-3m", "in_words": "One Cr has 8 Mo at 2.68 Å, and lies on a site of Mo, which in the perfect crystal has 8 neighbours at a mean 2.71 Å.", "nearest_atoms_Å": ["Cr 0.00 0.00 0.00", "Mo 1.55 1.55 -1.55", "Mo -1.55 -1.55 1.55", "Mo -1.55 -1.55 -1.55", "Mo -1.55 1.55 -1.55", "Mo 1.55 1.55 1.55", "Mo 1.55 -1.55 -1.55", "Mo 1.55 -1.55 1.55", "Mo -1.55 1.55 1.55"]}, "change_in_the_cell's_moment_μB": {"PBEsol": 0.0, "r²SCAN": 0.6, "RPBE": 0.0}, "guest's_moment_μB": {"PBEsol": 0.0, "r²SCAN": 1.1, "RPBE": 0.0}, "Bader_charges_and_volumes_in_PBEsol": "Cr +0.21 e and 12.0 Å³", "elastic_dipole_eV": {"PBEsol": [-6.5, -6.5, -6.5, 0.0, 0.0, 0.0], "r²SCAN": [-5.9, -5.9, -5.9, 0.0, 0.0, 0.0], "RPBE": [-5.7, -5.7, -5.7, 0.0, 0.0, 0.0]}, "relaxation_volume_Å3": {"PBEsol": -3.7, "r²SCAN": -3.5, "RPBE": -3.7}, "slopes_of_the_formation_energy": {"meV_per_%_of_biaxial_strain": {"(1 1 0)": {"PBEsol": 71, "r²SCAN": 66, "RPBE": 63}}, "meV_per_%_of_strain_under_uniaxial_stress": {"[1 0 0]": {"PBEsol": 31, "r²SCAN": 30, "RPBE": 28}}}, "agreement_of_the_methods": "Each of the defect's volumes and slopes has 3 methods. Of the 3 that aren't close to zero, they agree on every sign, and their range is a median 10% of the largest size.", "series_in_PBEsol": {"hydrostatic_pressure": {"volume_change_%": [-1.5, 0.0, 1.5], "pressure_GPa": [4.34, 0.0, -4.06], "defect": {"change_in_formation_energy_meV": [-100, 0, 94], "mean_distance_from_Cr_to_its_8_nearest_Mo_Å": [2.669, 2.683, 2.696]}}, "biaxial_strain_on_(1 1 0)": {"strain_%": [-2.0, -1.0, 0.0, 1.0, 2.0], "stress_GPa": [-10.17, -4.84, 0.0, 4.36, 8.28], "volume_change_per_unit_strain": 1.09, "defect": {"change_in_formation_energy_meV": [-161, -75, 0, 66, 123], "mean_distance_from_Cr_to_its_8_nearest_Mo_Å": [2.662, 2.672, 2.683, 2.693, 2.703]}}, "uniaxial_stress_along_[1 0 0]": {"strain_%": [-1.0, 0.0, 1.0], "stress_GPa": [-4.2, 0.0, 4.0], "volume_change_per_unit_strain": 0.49, "defect": {"change_in_formation_energy_meV": [-33, 0, 30], "mean_distance_from_Cr_to_its_8_nearest_Mo_Å": [2.678, 2.683, 2.687]}}}, "run_times": ["PBEsol relaxation, in the DFT code (128 atoms): 169 s on 32 vCPUs (AMD EPYC).", "PBEsol relaxation and search for lower states of the perfect supercell, in the DFT code (128 atoms): 113 s on 32 vCPUs (AMD EPYC).", "PBEsol relaxation and search for lower states, in the DFT code (128 atoms): 195 s on 32 vCPUs (AMD EPYC).", "PBEsol relaxations and searches for lower states under strain of the perfect supercell, in the DFT code, 3 runs (128 atoms): 189 to 1,262 s each on 32 vCPUs (AMD EPYC).", "PBEsol relaxations and searches for lower states under strain, in the DFT code, 3 runs (128 atoms): 410 to 2,272 s each on 32 vCPUs (AMD EPYC).", "r²SCAN relaxation and search for lower states of the perfect supercell, in the DFT code (128 atoms): 117 s on 32 vCPUs (AMD EPYC).", "r²SCAN relaxation and search for lower states, in the DFT code (128 atoms): 358 s on 32 vCPUs (AMD EPYC).", "RPBE relaxation and search for lower states of the perfect supercell, in the DFT code (128 atoms): 63 s on 32 vCPUs (AMD EPYC).", "RPBE relaxation and search for lower states, in the DFT code (128 atoms): 206 s on 32 vCPUs (AMD EPYC)."]}